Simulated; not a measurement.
{"formula": "LaPd4B", "space_group": "P6/mmm", "property": "relaxed structure and formation energy", "method": {"name": "r²SCAN", "program": "dft", "known_error": "On alloys and other crystals with few anions or none in our tests, it missed measured formation enthalpies by 0.05 eV per atom and volumes by 1.5% on average. Its competing phases and elements may have used any of our builds. Put on one zero, their energies agreed within 0.13 meV per atom in nine of ten, but about one magnetic run in fifty ended in another state."}, "notes": ["A learned potential took the relaxation's first steps, and DFT finished it. No distortion of lower symmetry was looked for, except any that an order of spins or orbitals brings, so the crystal may be unstable against one.", "The hull is built from a list of measured and predicted phases of these elements, in the same method. Most of those were relaxed by a learned potential and then loosely by DFT, which in a few left the potential's cell as it was.", "In our tests the cohesive energies of 22 transition metals missed by 0.4 eV per atom on average, and a compound carries its elements' errors in proportion.", "The states at the Fermi level are averaged over about 0.1 eV.", "A label such as La1 counts that element's sites, in the structure's order."], "values": {"formation_energy_eV_per_atom": -0.673, "energy_above_hull_meV_per_atom": 0, "cohesive_energy_eV_per_atom": 5.09, "band_gap_eV": 0.0, "states_at_fermi_level_per_eV_per_atom": 0.3, "unenhanced_sommerfeld_coefficient_mJ_per_K2_per_mol_of_atoms": 0.71, "density_g_per_cm3": 9.62, "volume_Å3_per_atom": 16.55, "magnetic_order": "none", "dimensions_of_bonding": 3, "is_polar": false, "nearest_neighbours_Å": {"Pd–B": 2.18, "Pd–Pd": 2.74, "La–Pd": 3.12}, "neighbours": {"La1": "18 Pd (6 at 3.16 and 12 at 3.59 Å) and 2 La at 3.82 Å", "La2": "12 Pd at 3.12 Å, 6 B at 3.16 Å and 2 La at 3.82 Å", "Pd1": "9 Pd (6 at 2.81 and 3 at 3.16 Å) and 3 La at 3.16 Å", "Pd2": "2 B at 2.18 Å (93° apart), 7 Pd (4 at 2.74, 2 at 2.81 and 1 at 3.00 Å) and 4 La (2 at 3.12 and 2 at 3.59 Å)", "B": "6 Pd at 2.18 Å and 3 La at 3.16 Å [BPd₆La₃ tricapped trigonal prism]"}, "lowest_mixture_of_other_formulas": [{"formula": "La3Pd13B2", "space_group": "P6/mmm", "share_of_atoms": 0.9, "formation_energy_eV_per_atom": -0.657, "structure_is_by_analogy": true}, {"formula": "LaB6", "space_group": "Pm-3m", "share_of_atoms": 0.078, "formation_energy_eV_per_atom": -0.628, "structure_is_from": "the Materials Project"}, {"formula": "LaPd3", "space_group": "Pm-3m", "share_of_atoms": 0.022, "formation_energy_eV_per_atom": -0.82, "structure_is_from": "the Materials Project"}], "energy_above_that_mixture_meV_per_atom": -15}, "structure": {"cell": {"a": 5.479, "c": 7.64}, "sites": [["La", "1a", 0, 0, 0], ["La", "1b", 0, 0, 0.5], ["Pd", "2c", "1/3", "2/3", 0], ["Pd", "6i", 0.5, 0, 0.3034], ["B", "2d", "1/3", "2/3", 0.5]], "relaxed_in": "r²SCAN", "before_relaxation": {"source": "a calculated one, made by putting other elements into a structure from the Materials Project or the Crystallography Open Database and relaxing it with the learned potential PET-OMat", "space_group": "P6/mmm", "cell": {"a": 5.527, "c": 7.65}, "sites": [["La", "1a", 0, 0, 0], ["La", "1b", 0, 0, 0.5], ["Pd", "2c", "1/3", "2/3", 0], ["Pd", "6i", 0.5, 0, 0.3037], ["B", "2d", "1/3", "2/3", 0.5]]}}, "notes_on_the_results": {"notes": ["The formation energy is relative to double hcp La, fcc Pd (ferromagnetic in r²SCAN, unlike the real metal; the moments lower that metal by about 10 meV per Pd atom) and α-rhombohedral B.", "Another structure of this formula, one built by analogy with a form of SrPd₄B, in space group Pnma, lies 4 meV per atom below the crystal, which counts as a tie, and has nearly the same volume.", "The relaxed crystal is itself among the listed phases, one built by analogy with a form of LaPt₄B.", "No lower state came from starting with parallel spins."]}, "run_times": {"relaxation_and_ground_state": ["The learned potential PET-MAD, first guess at the structure, which DFT may not use (12 atoms): 13 s on 4 vCPUs (Intel Xeon).", "r²SCAN single point, 5 runs (12 atoms): from 11 s (245 k-points, light settings) to 19 s (245 k-points, spin-polarised, light settings) on 4 vCPUs (AMD EPYC), summing to 77 s.", "r²SCAN relaxation, 2 runs (12 atoms): 9 s (245 k-points, 5 steps) and 10 s (567 k-points, 4 steps) on 16 vCPUs (AMD EPYC).", "r²SCAN single point with band energies (12 atoms, 245 k-points, bands at 109 k-points): 12 s on 16 vCPUs (AMD EPYC).", "Together these used 14 vCPU-minutes."]}}